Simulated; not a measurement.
{"series": "Responses to fields and strains: Wurtzites with 6 Be on cation sites and 2 anion vacancies, in a cell of 48 formula units, stress-free", "what_changes": "the host", "about": "These values are gathered from the members' own records, and the series may have further members that aren't given here. A pair of members is compared in the methods that have both. The methods disagree on it if two put it in opposite orders, each by more than any stated margin, and it's otherwise too close to tell if one is within that margin. Signs are counted likewise. A percentage is null where the mean size is within the margin. Agreement between methods doesn't show that they're right.", "quantities": [{"quantity": "the wurtzite phase's static permittivity along c", "methods_and_checks": [{"for": ["AlN", "Al0.75Sc0.25N", "Al0.67Sc0.33N"], "about": "DFT, for one domain at 0 K, from structures that the learned potential PET-MAD proposed. Each functional has its own relaxations. Against measurements, the static permittivity of stress-free cells in r²SCAN+rVV10 had errors of −35 to +15% (9 values) in AlN and its alloys."}, {"for": ["GaN"], "about": "DFT, for one domain at 0 K, from structures that the learned potential PET-MAD proposed. Each functional has its own relaxations. Against measurements, the static permittivity of stress-free cells in r²SCAN+rVV10 had errors of +0 to +1% (2 values) in GaN."}], "members": [{"member": "AlN", "r²SCAN+rVV10": 9.3, "r²SCAN": 9.29, "PBEsol": 9.94, "LDA": 9.68, "HSE06": 9.19}, {"member": "GaN", "r²SCAN+rVV10": 10.21, "r²SCAN": 10.27, "PBEsol": 10.82, "LDA": 10.4, "HSE06": 9.9}, {"member": "Al0.75Sc0.25N", "r²SCAN+rVV10": 15.23, "PBEsol": 14.63, "LDA": 14.38, "HSE06": 21.43}, {"member": "Al0.67Sc0.33N", "r²SCAN+rVV10": 15.32, "r²SCAN": 15.33, "PBEsol": 16.61, "LDA": 16.43, "HSE06": 15.06}], "agreement": {"margin": 0.05, "all methods": {"on_each_member's_sign": {"agree": 4, "disagree": 0}, "on_each_pair's_order": {"agree": 5, "disagree": 1}}, "PBEsol against r²SCAN+rVV10": {"on_each_member's_sign": {"agree": 4, "disagree": 0}, "on_each_pair's_order": {"agree": 6, "disagree": 0}, "mean_difference": 0.485, "mean_absolute_difference_as_percent_of_the_mean_size": 6.3, "mean_absolute_difference_in_changes_between_members_as_percent_of_their_mean_size": 24.7}, "LDA against r²SCAN+rVV10": {"on_each_member's_sign": {"agree": 4, "disagree": 0}, "on_each_pair's_order": {"agree": 6, "disagree": 0}, "mean_difference": 0.207, "mean_absolute_difference_as_percent_of_the_mean_size": 5.1, "mean_absolute_difference_in_changes_between_members_as_percent_of_their_mean_size": 26.3}, "HSE06 against r²SCAN+rVV10": {"on_each_member's_sign": {"agree": 4, "disagree": 0}, "on_each_pair's_order": {"agree": 5, "disagree": 1}, "mean_difference": 1.38, "mean_absolute_difference_as_percent_of_the_mean_size": 13.7, "mean_absolute_difference_in_changes_between_members_as_percent_of_their_mean_size": 85.3}, "r²SCAN against r²SCAN+rVV10": {"on_each_member's_sign": {"agree": 3, "disagree": 0}, "on_each_pair's_order": {"agree": 3, "disagree": 0}, "mean_difference": 0.02, "mean_absolute_difference_as_percent_of_the_mean_size": 0.2, "mean_absolute_difference_in_changes_between_members_as_percent_of_their_mean_size": 1.2}}}, {"quantity": "the wurtzite phase's e33, in C/m²", "methods_and_checks": [{"for": ["AlN", "Al0.75Sc0.25N", "Al0.67Sc0.33N"], "about": "DFT, for one domain at 0 K, from structures that the learned potential PET-MAD proposed. Each functional has its own relaxations. Against measurements, the constants e of stress-free cells in r²SCAN+rVV10 had errors of −13 to +24% (14 values) in AlN and its alloys."}, {"for": ["GaN"], "about": "DFT, for one domain at 0 K, from structures that the learned potential PET-MAD proposed. Each functional has its own relaxations. This quantity wasn't checked against measurements in GaN."}], "members": [{"member": "AlN", "r²SCAN+rVV10": 1.44, "r²SCAN": 1.39, "PBEsol": 1.52, "LDA": 1.58, "HSE06": 1.44}, {"member": "GaN", "r²SCAN+rVV10": 0.74, "r²SCAN": 0.68, "PBEsol": 0.71, "LDA": 0.77, "HSE06": 0.72}, {"member": "Al0.75Sc0.25N", "r²SCAN+rVV10": 1.83, "PBEsol": 2.41, "LDA": 2.58, "HSE06": -0.2}, {"member": "Al0.67Sc0.33N", "r²SCAN+rVV10": 2.8, "r²SCAN": 2.74, "PBEsol": 3.01, "LDA": 3.14, "HSE06": 2.83}], "agreement": {"margin": 0.015, "all methods": {"on_each_member's_sign": {"agree": 3, "disagree": 1}, "on_each_pair's_order": {"agree": 4, "disagree": 2}}, "PBEsol against r²SCAN+rVV10": {"on_each_member's_sign": {"agree": 4, "disagree": 0}, "on_each_pair's_order": {"agree": 6, "disagree": 0}, "mean_difference": 0.21, "mean_absolute_difference_as_percent_of_the_mean_size": 13.2, "mean_absolute_difference_in_changes_between_members_as_percent_of_their_mean_size": 29.8}, "LDA against r²SCAN+rVV10": {"on_each_member's_sign": {"agree": 4, "disagree": 0}, "on_each_pair's_order": {"agree": 6, "disagree": 0}, "mean_difference": 0.315, "mean_absolute_difference_as_percent_of_the_mean_size": 18.5, "mean_absolute_difference_in_changes_between_members_as_percent_of_their_mean_size": 35.9}, "HSE06 against r²SCAN+rVV10": {"on_each_member's_sign": {"agree": 3, "disagree": 1}, "on_each_pair's_order": {"agree": 4, "disagree": 2}, "mean_difference": -0.505, "mean_absolute_difference_as_percent_of_the_mean_size": 30.5, "mean_absolute_difference_in_changes_between_members_as_percent_of_their_mean_size": 94.4}, "r²SCAN against r²SCAN+rVV10": {"on_each_member's_sign": {"agree": 3, "disagree": 0}, "on_each_pair's_order": {"agree": 3, "disagree": 0}, "mean_difference": -0.0567, "mean_absolute_difference_as_percent_of_the_mean_size": 3.4, "mean_absolute_difference_in_changes_between_members_as_percent_of_their_mean_size": 0.5}}}, {"quantity": "the wurtzite phase's d33 with its plane clamped, in pm/V", "methods_and_checks": [{"for": ["AlN", "Al0.75Sc0.25N", "Al0.67Sc0.33N"], "about": "DFT, for one domain at 0 K, from structures that the learned potential PET-MAD proposed. Each functional has its own relaxations. Against measurements, the constants d of stress-free cells in r²SCAN+rVV10 had errors of −22 to +28% (9 values) in AlN and its alloys."}, {"for": ["GaN"], "about": "DFT, for one domain at 0 K, from structures that the learned potential PET-MAD proposed. Each functional has its own relaxations. This quantity wasn't checked against measurements in GaN."}], "members": [{"member": "AlN", "r²SCAN+rVV10": 4.17, "r²SCAN": 4.03, "PBEsol": 4.78, "LDA": 4.76, "HSE06": 4.2}, {"member": "GaN", "r²SCAN+rVV10": 1.99, "r²SCAN": 1.86, "PBEsol": 2.03, "LDA": 2.05, "HSE06": 1.94}, {"member": "Al0.75Sc0.25N", "r²SCAN+rVV10": 9.54, "PBEsol": 13.58, "LDA": 14.32, "HSE06": -1.68}, {"member": "Al0.67Sc0.33N", "r²SCAN+rVV10": 15.76, "r²SCAN": 15.43, "PBEsol": 19.43, "LDA": 19.55, "HSE06": 16.28}], "agreement": {"margin": 0.05, "all methods": {"on_each_member's_sign": {"agree": 3, "disagree": 1}, "on_each_pair's_order": {"agree": 4, "disagree": 2}}, "PBEsol against r²SCAN+rVV10": {"on_each_member's_sign": {"agree": 4, "disagree": 0}, "on_each_pair's_order": {"agree": 6, "disagree": 0}, "mean_difference": 2.09, "mean_absolute_difference_as_percent_of_the_mean_size": 26.6, "mean_absolute_difference_in_changes_between_members_as_percent_of_their_mean_size": 32.3}, "LDA against r²SCAN+rVV10": {"on_each_member's_sign": {"agree": 4, "disagree": 0}, "on_each_pair's_order": {"agree": 6, "disagree": 0}, "mean_difference": 2.31, "mean_absolute_difference_as_percent_of_the_mean_size": 29.3, "mean_absolute_difference_in_changes_between_members_as_percent_of_their_mean_size": 37.2}, "HSE06 against r²SCAN+rVV10": {"on_each_member's_sign": {"agree": 3, "disagree": 1}, "on_each_pair's_order": {"agree": 4, "disagree": 2}, "mean_difference": -2.68, "mean_absolute_difference_as_percent_of_the_mean_size": 37.6, "mean_absolute_difference_in_changes_between_members_as_percent_of_their_mean_size": 75.6}, "r²SCAN against r²SCAN+rVV10": {"on_each_member's_sign": {"agree": 3, "disagree": 0}, "on_each_pair's_order": {"agree": 3, "disagree": 0}, "mean_difference": -0.2, "mean_absolute_difference_as_percent_of_the_mean_size": 2.7, "mean_absolute_difference_in_changes_between_members_as_percent_of_their_mean_size": 1.5}}}, {"quantity": "the wurtzite phase's thickness coupling kt², in %", "methods_and_checks": [{"for": ["AlN", "Al0.75Sc0.25N", "Al0.67Sc0.33N"], "about": "DFT, for one domain at 0 K, from structures that the learned potential PET-MAD proposed. Each functional has its own relaxations. Against measurements, the coupling of stress-free cells in r²SCAN+rVV10 had errors of −4 to +94% (7 values) in AlN and its alloys."}, {"for": ["GaN"], "about": "DFT, for one domain at 0 K, from structures that the learned potential PET-MAD proposed. Each functional has its own relaxations. This quantity wasn't checked against measurements in GaN."}], "members": [{"member": "AlN", "r²SCAN+rVV10": 6.8, "r²SCAN": 6.4, "PBEsol": 7.6, "LDA": 8.1, "HSE06": 6.9}, {"member": "GaN", "r²SCAN+rVV10": 1.6, "r²SCAN": 1.4, "PBEsol": 1.5, "LDA": 1.7, "HSE06": 1.6}, {"member": "Al0.75Sc0.25N", "r²SCAN+rVV10": 11.5, "PBEsol": 20.2, "LDA": 22.5, "HSE06": 0.2}, {"member": "Al0.67Sc0.33N", "r²SCAN+rVV10": 24.5, "r²SCAN": 23.8, "PBEsol": 28.5, "LDA": 29.7, "HSE06": 25.7}], "agreement": {"margin": 0.15, "all methods": {"on_each_member's_sign": {"agree": 4, "disagree": 0}, "on_each_pair's_order": {"agree": 4, "disagree": 2}}, "PBEsol against r²SCAN+rVV10": {"on_each_member's_sign": {"agree": 4, "disagree": 0}, "on_each_pair's_order": {"agree": 6, "disagree": 0}, "mean_difference": 3.35, "mean_absolute_difference_as_percent_of_the_mean_size": 30.6, "mean_absolute_difference_in_changes_between_members_as_percent_of_their_mean_size": 40.3}, "LDA against r²SCAN+rVV10": {"on_each_member's_sign": {"agree": 4, "disagree": 0}, "on_each_pair's_order": {"agree": 6, "disagree": 0}, "mean_difference": 4.4, "mean_absolute_difference_as_percent_of_the_mean_size": 39.6, "mean_absolute_difference_in_changes_between_members_as_percent_of_their_mean_size": 49.9}, "HSE06 against r²SCAN+rVV10": {"on_each_member's_sign": {"agree": 4, "disagree": 0}, "on_each_pair's_order": {"agree": 4, "disagree": 2}, "mean_difference": -2.5, "mean_absolute_difference_as_percent_of_the_mean_size": 28.4, "mean_absolute_difference_in_changes_between_members_as_percent_of_their_mean_size": 51.2}, "r²SCAN against r²SCAN+rVV10": {"on_each_member's_sign": {"agree": 3, "disagree": 0}, "on_each_pair's_order": {"agree": 3, "disagree": 0}, "mean_difference": -0.433, "mean_absolute_difference_as_percent_of_the_mean_size": 4.0, "mean_absolute_difference_in_changes_between_members_as_percent_of_their_mean_size": 2.2}}}, {"quantity": "the wurtzite phase's C33, in GPa", "methods_and_checks": [{"for": ["AlN", "Al0.75Sc0.25N", "Al0.67Sc0.33N"], "about": "DFT, for one domain at 0 K, from structures that the learned potential PET-MAD proposed. Each functional has its own relaxations. Against measurements, the stiffness of stress-free cells in r²SCAN+rVV10 had errors of −16 to +14% (19 values) in AlN and its alloys."}, {"for": ["GaN"], "about": "DFT, for one domain at 0 K, from structures that the learned potential PET-MAD proposed. Each functional has its own relaxations. Against measurements, the stiffness of stress-free cells in r²SCAN+rVV10 had errors of −2 to +5% (5 values) in GaN."}], "members": [{"member": "AlN", "r²SCAN+rVV10": 345.0, "r²SCAN": 345.0, "PBEsol": 318.0, "LDA": 332.0, "HSE06": 343.0}, {"member": "GaN", "r²SCAN+rVV10": 370.0, "r²SCAN": 366.0, "PBEsol": 350.0, "LDA": 374.0, "HSE06": 368.0}, {"member": "Al0.75Sc0.25N", "r²SCAN+rVV10": 192.0, "PBEsol": 177.0, "LDA": 180.0, "HSE06": 121.0}, {"member": "Al0.67Sc0.33N", "r²SCAN+rVV10": 178.0, "r²SCAN": 178.0, "PBEsol": 155.0, "LDA": 161.0, "HSE06": 174.0}], "agreement": {"margin": 1.5, "all methods": {"on_each_member's_sign": {"agree": 4, "disagree": 0}, "on_each_pair's_order": {"agree": 5, "disagree": 1}}, "PBEsol against r²SCAN+rVV10": {"on_each_member's_sign": {"agree": 4, "disagree": 0}, "on_each_pair's_order": {"agree": 6, "disagree": 0}, "mean_difference": -21.2, "mean_absolute_difference_as_percent_of_the_mean_size": 7.8, "mean_absolute_difference_in_changes_between_members_as_percent_of_their_mean_size": 5.3}, "LDA against r²SCAN+rVV10": {"on_each_member's_sign": {"agree": 4, "disagree": 0}, "on_each_pair's_order": {"agree": 6, "disagree": 0}, "mean_difference": -9.5, "mean_absolute_difference_as_percent_of_the_mean_size": 4.2, "mean_absolute_difference_in_changes_between_members_as_percent_of_their_mean_size": 8.8}, "HSE06 against r²SCAN+rVV10": {"on_each_member's_sign": {"agree": 4, "disagree": 0}, "on_each_pair's_order": {"agree": 5, "disagree": 1}, "mean_difference": -19.8, "mean_absolute_difference_as_percent_of_the_mean_size": 7.3, "mean_absolute_difference_in_changes_between_members_as_percent_of_their_mean_size": 28.7}, "r²SCAN against r²SCAN+rVV10": {"on_each_member's_sign": {"agree": 3, "disagree": 0}, "on_each_pair's_order": {"agree": 3, "disagree": 0}, "mean_difference": -1.33, "mean_absolute_difference_as_percent_of_the_mean_size": 0.4, "mean_absolute_difference_in_changes_between_members_as_percent_of_their_mean_size": 2.1}}}]}